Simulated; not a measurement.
{"formula": "Ba2SrCo2O6", "space_group": "R-3m", "property": "Bader charges", "method": {"name": "r²SCAN+U (U = 2.3 eV on Co), with Bader's analysis of the density", "program": "our DFT code", "known_error": "In our tests on over 100 crystals, our DFT code's and VASP's mean charges of an element differed by 0.01 e in the median, and by about 0.3 e at most, in perchlorates, where our DFT code's match a calculation with all the electrons."}, "notes": ["A Bader charge is not an oxidation state: in a salt it's usually smaller, and in an alloy it also counts how the atoms share the space.", "Our own script averages the atoms' charges, and gives any maximum of the density on a bond between two like atoms of a non-metal or metalloid to those atoms.", "The remaining notes are on the crystal's structure and ground state.", "In our tests on oxides, the gap in r²SCAN with a U missed measured ones by 0.5 eV on average, and was about as often too wide as too narrow.", "r²SCAN+U can choose the wrong magnetic order, or give one to a crystal that really has none."], "structure": {"cell": {"a": 6.043, "c": 18.739}, "sites": [["Ba", "6c", 0, 0, 0.205], ["Sr", "3a", 0, 0, 0], ["Co", "6c", 0, 0, 0.4224], ["O", "18h", 0.1652, 0.8348, 0.0937]], "relaxed_in": "r²SCAN+U (U = 2.3 eV on Co)", "starting_structure": "a calculated one from the Alexandria database"}, "values": {"mean_charges_e": {"Ba": 1.6, "Sr": 1.62, "Co": 1.39, "O": -1.27}, "mean_basin_volumes_Å3": {"Ba": 25.9, "Sr": 17.3, "Co": 13.6, "O": 16.9}}, "ground_state": {"method": "r²SCAN+U", "program": "our DFT code", "energy_above_hull_meV_per_atom": 80, "magnetic_order": "antiferromagnetic"}, "run_times": {"this_property": ["Our DFT code, r²SCAN+U single point with Bader charges (22 atoms, 100 k-points, spin-polarised): 44 s on 16 vCPUs (AMD EPYC)."]}}